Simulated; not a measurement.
{"step": "H2* → 2 H*", "covered_by": "Si*, 16 in the cell, or 13.7 a nm²", "face": "CoSi(100)", "about": "Part of a network of reactions for the thermal atomic layer deposition of CoSi on itself. The slab was cut from the crystal at rev-vdW-DF2's lattice (a = 4.419 Å), and is 7.5 Å thick, with its lowest 50% of atoms held and Co and Si outermost. In rev-vdW-DF2 it had the lowest surface energy, by only 1 to 3%, of 29 endings of 6 low-index faces that aren't polar, each in its smallest cell, at chemical potentials midway between those of the film's equilibria with its two neighbouring solids. In rev-vdW-DF2's tests of this slab with Cl, CO and an adatom, a finer k-mesh than the energies' moved an energy of adsorption by up to 0.008 eV (0.5%), a wider cell (where the site was the same) by 0.005 eV (0.3%), and more held layers by 0.01 eV (0.7%), where the percentages are of those energies' mean size. The clean slab has no moment in rev-vdW-DF2, but r²SCAN+rVV10 has a magnetic state that is 20 meV an atom lower, which isn't used.", "method": "Plane-wave PAW DFT in our DFT code. rev-vdW-DF2 made the structures and vibrations, from starts that learned potentials proposed, and r²SCAN+rVV10, optB88-vdW and RPBE are single points on those structures. optB88-vdW is close kin to rev-vdW-DF2, so their agreement shows little. RPBE has no dispersion, so it binds large fragments too weakly, to the slab and to each other. A star marks what is adsorbed. Energies are electronic, with no zero-point energy unless they say so. PET-MAD ran with D3 dispersion. The slab is Co48Si48, with its lowest 48 atoms held, in a cell of 1.17 nm² by 25 Å, with a dipole correction. Its k-mesh is 2×2 shifted for structures and 3×3 for energies, which are extrapolated from a Gaussian smearing of 0.2 eV. Each energy had a search for lower electronic states. rev-vdW-DF2's also tested for a magnet, and the other methods have spin only where it found one. In a bond or a structure the slab's atoms are marked (s) and the layer's (l), and z is from the slab's highest atom under the layer alone. Atoms count as bonded within 1.22 times the sum of their covalent radii plus 0.1 Å, and hollows of different stacking aren't told apart. Wavenumbers are with the slab held still, so by the reduced mass the stretch of a bond to one of its atoms is too low, by up to about half where that atom is much the lighter. The layer is held still too, so the stretch of a heavy atom's bond to one of its light atoms can be several times too low. The layer serves as the surface. Its atoms stay near their places in the lowest arrangement found in which all touch the slab, and none of the slab's moves by over about 1.8 Å. Each energy is taken against that layer alone. Whatever the equation names is added to the whole layer. Whether such a layer would form, or last at a process's temperature, isn't tested here. Each reactant and product is at its lowest found, in a cell of its own with the whole layer. But H2* was sought by landing the free molecule, so a lower form may lie behind a barrier. A path may pass through such a form, and the values still count from the given one.", "the_layer_alone_in_rev-vdW-DF2": {"copies_by_their_bonds": {"Si to 1 Co and 1 Si": 6, "Si to 2 Co and 1 Si": 3, "Si to 1 Co": 2, "Si to 2 Co and 2 Si": 2, "Si to 1 Si": 2, "Si to 2 Co and 3 Si": 1}, "contacts_of_bonding_length_between_copies": {"Si–Si": 22}}, "search": "The learned potential PET-MAD began 18 scans and 40 guesses with the bonds half made, and refined the lowest. DFT tried 3 of its lowest paths, and a lower one may exist. Moves between sites are taken to be faster than the step.", "known_errors": ["Against 15 barriers of small molecules on Ru, Rh, Ir and NiAl, derived from measurements (three are those of functionals that match molecular beams, one of them RPBE), the mean absolute error was 0.41 eV (46% of the mean size) in rev-vdW-DF2, 0.50 (55%) in r²SCAN+rVV10, 0.35 (39%) in optB88-vdW and 0.16 (18%) in RPBE. On average rev-vdW-DF2 put the 7 from the gas 0.56 eV (77%) too low, the 5 splittings on the surface 0.29 eV (31%) too low and the 3 recombinations 0.28 eV (22%) too high. In rev-vdW-DF2, 29 differences between them of over 0.2 eV (0.87 on average) were 58% off, and 86% had the right sign. So rev-vdW-DF2 missed our pass mark (0.2 eV and 25%, with differences under 50% off and 85% right in sign). RPBE met it. Trends between faces are barely tested. No measured case had a halogen, a precursor or a large ligand, or was on Mo or a silicide.", "That check is of clean faces. Among spectators only two values were checked, water's binding among O on Ru and CO's barrier to burning among O on Rh (with 0.44 of a layer, against the measured 0.5), and the mean absolute error was 0.18 eV (20% of the mean size) in rev-vdW-DF2, 0.33 (37%) in r²SCAN+rVV10, 0.18 (21%) in optB88-vdW and 0.27 (30%) in RPBE. These are too few for a pass.", "A lower arrangement may exist. A fragment that is no step's reactant has seldom had such a start.", "Of 161 random states and tops on covered faces, a search twice as long from another seed found one lower by over 0.1 eV for 29 (18%), by 1.12 eV at most, and only a higher one for 25. It found one for 1 of the 2 that had none.", "In 14 random cases with no spin in the narrower cells, VASP's r²SCAN+rVV10 gave the saddles' heights over their two ends within 0.008 eV of this program's on average (1.0% of their mean size), and 0.04 eV at worst."], "outcome": "The top is a saddle that was converged on DFT's forces, with a negative curvature along its mode. DFT relaxations from its two sides gave the structures before and after it. Those could stop at 0.05 eV/Å, so either may be a shelf and no true minimum.", "top_above_the_reactants_eV": {"covered": {"rev-vdW-DF2": 0.63, "r²SCAN+rVV10": 0.59, "optB88-vdW": 0.71, "RPBE": 0.73, "range": "0.14 eV, 21% of their mean size (0.12 eV without RPBE)"}, "clean": {"rev-vdW-DF2": 0.43, "r²SCAN+rVV10": 0.42, "optB88-vdW": 0.46, "RPBE": 0.47}}, "top_above_the_free_molecule_eV": {"covered": {"rev-vdW-DF2": 0.57, "r²SCAN+rVV10": 0.54, "optB88-vdW": 0.63, "RPBE": 0.75, "range": "0.21 eV, 34% of their mean size (0.09 eV without RPBE)", "signs": "agree"}, "clean": {"rev-vdW-DF2": -0.23, "r²SCAN+rVV10": -0.41, "optB88-vdW": -0.12, "RPBE": 0.03}}, "top_above_the_products_eV": {"covered": {"rev-vdW-DF2": 1.55, "r²SCAN+rVV10": 1.63, "optB88-vdW": 1.67, "RPBE": 1.7, "range": "0.15 eV, 9% of their mean size (0.12 eV without RPBE)"}, "clean": {"rev-vdW-DF2": 0.22, "r²SCAN+rVV10": 0.16, "optB88-vdW": 0.26, "RPBE": 0.26}}, "reaction_energy_eV": {"covered": {"rev-vdW-DF2": -0.92, "r²SCAN+rVV10": -1.03, "optB88-vdW": -0.97, "RPBE": -0.97, "range": "0.11 eV, 11% of their mean size (0.11 eV without RPBE)", "signs": "agree"}, "clean": {"rev-vdW-DF2": 0.21, "r²SCAN+rVV10": 0.26, "optB88-vdW": 0.2, "RPBE": 0.21}}, "rise_of_the_top_from_the_clean_face_eV": {"rev-vdW-DF2": 0.79, "r²SCAN+rVV10": 0.95, "optB88-vdW": 0.75, "RPBE": 0.71, "range": "0.24 eV, 30% of their mean size (0.20 eV without RPBE)", "signs": "agree"}, "rates": {"about": "By transition-state theory, at kT/h over the highest in free energy of the top and the two sides, with no tunnelling, diffusion or count of equivalent paths. Where two fragments meet, a constant is per site, and is to be multiplied by both coverages. The adsorbate's atoms vibrate harmonically on a rigid slab, with imaginary modes and those under 50 cm⁻¹ raised to that, which understates the entropy of what is loosely bound. They leave out the layer's own vibrations and the entropy of its arrangements.", "°C": [200, 300, 400], "forward": {"rev-vdW-DF2_zero_point_change_to_the_top_eV": -0.02, "rev-vdW-DF2_prefactor_over_the_top_at_300_°C_per_s": "9.3e+09", "log10_rate_constant_per_s": {"rev-vdW-DF2": [3.7, 4.6, 5.3], "r²SCAN+rVV10": [4.1, 5.0, 5.6], "optB88-vdW": [2.9, 4.0, 4.7], "RPBE": [2.6, 3.8, 4.6], "range": [1.5, 1.2, 1.0], "range_without_RPBE": [1.2, 1.0, 0.9]}}, "backward": {"rev-vdW-DF2_zero_point_change_to_the_top_eV": -0.12, "rev-vdW-DF2_prefactor_over_the_top_at_300_°C_per_s": "8.6e+12", "log10_rate_constant_per_s": {"rev-vdW-DF2": [-2.3, 0.4, 2.3], "r²SCAN+rVV10": [-3.2, -0.3, 1.7], "optB88-vdW": [-3.7, -0.7, 1.3], "RPBE": [-4.0, -1.0, 1.1], "range": [1.7, 1.4, 1.2], "range_without_RPBE": [1.4, 1.1, 1.0]}}, "from_the_gas": {"about": "Of an ideal gas that is trapped at every collision, and then either leaves or takes this step, on 15 sites a nm².", "collisions_per_site_and_s_at_10_Pa": [57000.0, 52000.0, 48000.0], "log10_chance_per_collision": {"rev-vdW-DF2": [-7.6, -6.6, -5.9], "r²SCAN+rVV10": [-7.3, -6.4, -5.7], "optB88-vdW": [-8.3, -7.1, -6.3], "RPBE": [-9.5, -8.2, -7.2], "range": [2.2, 1.8, 1.5], "range_without_RPBE": [1.0, 0.7, 0.6]}}}, "in_rev-vdW-DF2": {"apart": {"H2*": "no bond to the slab", "H*": "H to 1 Si"}, "along_the_path": {"before": {"eV_against_the_top_on_the_structures_mesh": -0.62, "parting_H1–H2_Å": 0.75, "bonded": "no bond to the slab"}, "top": {"eV_against_the_top_on_the_structures_mesh": 0.0, "parting_H1–H2_Å": 1.0, "bonded": "H to 1 Si (×2)"}, "after": {"eV_against_the_top_on_the_structures_mesh": -0.96, "parting_H1–H2_Å": 2.94, "bonded": "H to 1 Si (×2)"}}, "at_the_top": {"bonds_to_the_slab_Å": {"H1–Si(l)": [1.81], "H2–Si(l)": [1.81]}, "own_bonds_Å": {"H1–H2": 1.0}, "bader_charge_e": -0.33, "bader_charges_e": {"H1": -0.16, "H2": -0.17}, "work_function_eV": {"the_layer_alone": 4.54, "with_it": 4.51}, "wavenumbers_cm-1": "926i 418 725 920 1135 1177", "structure_Å": "H1 0.00 0.00 3.21; H2 0.43 0.89 3.12; Si(l) -0.80 -1.20 2.11; Si(l) 0.30 2.15 1.82"}}, "notes": ["H2* is bound differently on the clean face (H to 1 Co (×2)), so the two faces' values are of unlike states."], "run_times": ["a search for a fragment's layers with the learned potential PET-MAD (120 atoms): 4,148 s on 16 vCPUs (AMD EPYC).", "anneals by molecular dynamics, and relaxations with a learned potential, and not DFT (112 atoms): 157 s on one shared H100.", "relaxations with a learned potential, and not DFT (112 atoms): 2 s on one shared H100.", "rev-vdW-DF2 relaxation of a slab in our DFT code, 5 runs (112 atoms): 84 to 263 s each on 16 vCPUs (AMD EPYC, Intel Xeon).", "rev-vdW-DF2 single point on a slab in our DFT code, with a search for lower electronic states, 4 runs (112 to 114 atoms): 29 to 948 s each on 16 vCPUs (AMD EPYC, Intel Xeon).", "a search for a fragment's poses with the learned potential PET-MAD (114 atoms): 268 s on 16 vCPUs (Intel Xeon).", "a search for a step's saddles with the learned potential PET-MAD (114 atoms): 2,269 s on 16 vCPUs (Intel Xeon).", "rev-vdW-DF2 search for a saddle and its ends in our DFT code, with the learned potential PET-MAD choosing the steps (114 atoms): 1,389 s on 16 vCPUs (Intel Xeon).", "r²SCAN+rVV10 single point on a slab in our DFT code, with a search for lower electronic states, 2 runs (112 to 114 atoms): 294 to 573 s each on 16 vCPUs (Intel Xeon).", "optB88-vdW single point on a slab in our DFT code, with a search for lower electronic states, 2 runs (112 to 114 atoms): 62 to 139 s each on 16 vCPUs (AMD EPYC, Intel Xeon).", "RPBE single point on a slab in our DFT code, with a search for lower electronic states, 2 runs (112 to 114 atoms): 52 to 55 s each on 16 vCPUs (AMD EPYC, Intel Xeon).", "rev-vdW-DF2 force constants of an adsorbate by finite differences in our DFT code (114 atoms): 416 s on 16 vCPUs (Intel Xeon)."]}